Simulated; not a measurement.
{"formula": "V12IrAl3", "space_group": "Pmmm", "property": "relaxed structure and formation energy", "method": {"name": "r²SCAN", "program": "dft", "known_error": "On magnetic metals in our tests, it missed measured formation enthalpies by 0.08 eV per atom and volumes by 2% on average. Its competing phases and elements may have used any of our builds. Put on one zero, their energies agreed within 0.13 meV per atom in nine of ten, but about one magnetic run in fifty ended in another state."}, "notes": ["A learned potential took the relaxation's first steps, and DFT finished it. No distortion of lower symmetry was looked for, except any that an order of spins or orbitals brings, so the crystal may be unstable against one.", "The values with spin–orbit coupling rest on a further run, with no atom moved and the spins started along c. All the others leave it out.", "The hull is built from a list of measured and predicted phases of these elements, in the same method. Most of those were relaxed by a learned potential and then loosely by DFT, which in a few left the potential's cell as it was.", "In our tests the cohesive energies of 22 transition metals missed by 0.4 eV per atom on average, and a compound carries its elements' errors in proportion.", "The states at the Fermi level are averaged over about 0.1 eV.", "A label such as V1 counts that element's sites, in the structure's order.", "The formation energy is relative to bcc V, fcc Ir and fcc Al.", "Our list of phases has no other structure of this formula, so none was compared."], "caution": "Some of these results are doubtful; see the notes after them.", "values": {"formation_energy_eV_per_atom": -0.283, "energy_above_hull_meV_per_atom": 66, "cohesive_energy_eV_per_atom": 4.91, "band_gap_eV": 0.0, "states_at_fermi_level_per_eV_per_atom": 1.17, "unenhanced_sommerfeld_coefficient_mJ_per_K2_per_mol_of_atoms": 2.76, "density_g_per_cm3": 6.76, "volume_Å3_per_atom": 13.58, "magnetic_order": "antiferromagnetic", "kind_of_order_is_decided_in_this_method": false, "net_moment_μB_per_formula_unit": 0.0, "formation_energy_with_spin_orbit_eV_per_atom": -0.286, "band_gap_with_spin_orbit_eV": 0.0, "states_at_fermi_level_with_spin_orbit_per_eV_per_atom": 1.18, "dimensions_of_bonding": 3, "is_polar": false, "nearest_neighbours_Å": {"V–V": 2.28, "V–Ir": 2.63, "V–Al": 2.64}, "neighbours": {"V1 and V3": "10 V (2 at 2.28 to 2.39 and 8 at 2.90 to 2.92 Å), 2 Ir at 2.63 to 2.66 Å and 2 Al at 2.68 to 2.70 Å", "V2 and V4": "10 V (2 at 2.32 to 2.52 and 8 at 2.89 to 2.97 Å) and 4 Al at 2.64 to 2.69 Å", "V5": "10 V (2 at 2.34 to 2.43 and 8 at 2.89 to 2.97 Å), 1 Ir at 2.64 Å and 3 Al (2 at 2.67 and 1 at 2.69 Å)", "Ir": "12 V (4 at 2.63, 4 at 2.64 and 4 at 2.66 Å) [icosahedron]", "Al1 and Al2": "12 V at 2.64 to 2.70 Å [icosahedron]"}, "lowest_mixture_of_other_formulas": [{"formula": "V3Al", "space_group": "Fm-3m", "share_of_atoms": 0.75, "formation_energy_eV_per_atom": -0.278, "structure_is_from": "our own calculations"}, {"formula": "V3Ir", "space_group": "Pm-3n", "share_of_atoms": 0.25, "formation_energy_eV_per_atom": -0.563, "structure_is_from": "the Materials Project"}], "energy_above_that_mixture_meV_per_atom": 66}, "structure": {"cell": {"a": 4.769, "b": 4.752, "c": 9.585}, "sites": [["V", "2m", 0, 0.2517, 0], ["V", "2n", 0, 0.2439, 0.5], ["V", "2s", 0.5, 0, 0.1187], ["V", "2s", 0.5, 0, 0.3685], ["V", "4x", 0.2548, 0.5, 0.2471], ["Ir", "1f", 0.5, 0.5, 0], ["Al", "1h", 0.5, 0.5, 0.5], ["Al", "2q", 0, 0, 0.2501]], "relaxed_in": "r²SCAN", "before_relaxation": {"source": "a calculated one from the Alexandria database", "space_group": "Pmmm", "cell": {"a": 4.787, "b": 4.792, "c": 9.638}, "sites": [["V", "2m", 0, 0.251, 0], ["V", "2n", 0, 0.2424, 0.5], ["V", "2s", 0.5, 0, 0.1204], ["V", "2s", 0.5, 0, 0.3698], ["V", "4x", 0.2532, 0.5, 0.2466], ["Ir", "1f", 0.5, 0.5, 0], ["Al", "1h", 0.5, 0.5, 0.5], ["Al", "2q", 0, 0, 0.2507]]}}, "notes_on_the_results": {"notes": ["The relaxed crystal is itself among the listed phases, one from Alexandria.", "The magnetic order is undecided, since the lowest states are too close to rank with confidence. DFT often gives a metal weak moments that the real one lacks, so this one's may not be real."]}, "run_times": {"relaxation_and_ground_state": ["The learned potential PET-OMat, first guess at the structure, which DFT may not use (16 atoms): 8 s on 4 vCPUs (AMD EPYC).", "r²SCAN single point, 5 runs (16 atoms): from 18 s (216 k-points, light settings) to 29 s (48 k-points, spin-polarised) on 4 vCPUs (AMD EPYC), summing to 1.8 min.", "r²SCAN single point, 15 runs: from 9 s (16 atoms, 196 k-points, spin-polarised, light settings) to 63 s (16 atoms, 448 k-points, spin-polarised) on 16 vCPUs (AMD EPYC), summing to 6.1 min.", "r²SCAN relaxation, 2 runs (16 atoms, 180 k-points): 9 s (2 steps) and 18 s (6 steps) on 16 vCPUs (AMD EPYC).", "r²SCAN single point with band energies (16 atoms, 448 k-points, bands at 195 k-points, spin-polarised): 99 s on 16 vCPUs (AMD EPYC).", "r²SCAN single point with density of states (16 atoms, 108 k-points, 864-point k-mesh for the density of states, spin-polarised): 42 s on 16 vCPUs (AMD EPYC).", "r²SCAN+SOC single point with density of states (16 atoms, 108 k-points, 864-point k-mesh for the density of states): 2.7 min on 16 vCPUs (AMD EPYC).", "Together these used 3.2 vCPU-hours."]}}